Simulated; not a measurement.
{"formula": "Tl", "space_group": "P6_3/mmc", "property": "relaxed structure and ground state", "method": {"name": "r²SCANh", "program": "dft", "in_general": "The crystal is relaxed with density functional theory in a plane-wave PAW code, using r²SCANh, a hybrid of r²SCAN with a tenth of exact exchange, with spin. DFT starts from a learned potential's guess (PET-MAD or PET-OMat) where that lies near the starting structure, and from the starting structure too where the guess goes far. A few collinear magnetic orders are tried wherever a moment survives, and the relaxation keeps the starting symmetry unless such an order lowers it. All this is at 0 K, for perfectly ordered crystals, without zero-point energy, spin–orbit coupling, a Hubbard U or long-range dispersion forces. Here r²SCAN relaxes each crystal first and searches its magnetic orders. r²SCANh then relaxes it again on a coarser k-mesh, and its energy is corrected to the usual mesh by the change that r²SCAN shows between the two. That leaves an error of about 2 meV per atom in an insulator, and up to 20 in a metal. Where both functionals give a crystal no moments and a gap of over 0.15 eV, and r²SCAN shows that the coarser mesh displaces its structure, that is corrected in the same way."}, "notes": ["r²SCANh began from r²SCAN's result, and ran on a coarser k-mesh. Its energy is corrected to the usual mesh by the change that r²SCAN shows between the two, which in a metal leaves it uncertain by 5 to 20 meV per atom."], "structure": {"cell": {"a": 3.547, "c": 5.473}, "sites": [["Tl", "2c", "1/3", "2/3", 0.25]], "relaxed_in": "r²SCANh", "starting_structure": "a measured one from the Crystallography Open Database", "before_relaxation": {"space_group": "P6_3/mmc", "cell": {"a": 3.456, "c": 5.525}, "sites": [["Tl", "2c", "1/3", "2/3", 0.25]]}}, "values": {"volume_Å3_per_atom": 29.82, "density_g_per_cm3": 11.38, "formation_energy_eV_per_atom": 0.0, "band_gap_eV": 0.0, "magnetic_order": "none"}, "measured": ["Measured at 297 K: a = 3.456 Å and c = 5.525 Å (Wyckoff, Crystal Structures, volume 1, 1963; COD 9008519). The relaxed volume is 4.3% larger."], "notes_on_the_results": {"notes": ["Relaxed Tl: space group P6_3/mmc, 2 atoms in the primitive cell, 29.82 Å³ per atom, 11.38 g/cm³", "Neighbours: Tl has 12 Tl (6 at 3.42 and 6 at 3.55 Å) [anticuboctahedron].", "Formation energy: 0.000 eV per atom, from hcp Tl (space group P6_3/mmc).", "Magnetism: no moments.", "r²SCAN had relaxed the crystal to 30.10 Å³ per atom.", "Band gap (r²SCANh): none, so it is a metal."]}, "run_times": {"this_calculation": ["r²SCAN single point, 3 runs (2 atoms): from 5 s (196 k-points, spin-polarised) to 10 s (4,332 k-points) on 4 vCPUs (Intel Xeon), summing to 20 s.", "r²SCAN relaxation, 2 runs (2 atoms, 6 steps): 13 s (1,764 k-points) and 18 s (4,332 k-points) on 4 vCPUs.", "r²SCANh relaxation (2 atoms, 847 k-points, 4 steps): 91 s on 16 vCPUs (AMD EPYC).", "Together these used 28 vCPU-minutes."]}}